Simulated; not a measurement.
{"formula": "CoCO3", "space_group": "R-3c", "property": "altermagnetism and spin splitting", "method": {"name": "r²SCAN+U (U = 2.3 eV on Co)", "program": "dft", "known_error": "Its classing of a given order agreed with a second analysis for all 137 antiferromagnets in our tests, and r²SCAN overstated the largest splitting by 40% in the one metal that we set against photoemission (Yang et al., arXiv:2405.12575)."}, "notes": ["In the calculated order, spins are opposed in all of the Co–Co pairs at 3.66 Å and in none at 4.67 Å. The real crystal's pattern can be another.", "A mean splitting is over a k-mesh with points where symmetry allows no splitting, which in our tests made it typically 5% too low, and can hide most of a small one.", "The search can miss an order that alternates from cell to cell, which would be no altermagnet. In our tests on 166 altermagnets that such a search had put below all other sorts of order, a missed one cut that lead by over 25% in a quarter of them, and lay below the altermagnet in two.", "The remaining notes are on the crystal's structure and ground state.", "In our tests on oxides, the gap in r²SCAN with a U missed measured ones by 0.5 eV on average, and was about as often too wide as too narrow.", "r²SCAN+U can choose the wrong magnetic order, or give one to a crystal that really has none."], "structure": {"cell": {"a": 4.673, "c": 14.861}, "sites": [["Co", "6b", 0, 0, 0], ["C", "6a", 0, 0, 0.25], ["O", "18e", 0.275, 0, 0.25]], "relaxed_in": "r²SCAN+U (U = 2.3 eV on Co)", "starting_structure": "a measured one from the Crystallography Open Database"}, "values": {"is_altermagnet": true, "largest_spin_moment_within_a_sphere_μB": 2.64, "wave_type": "g", "mean_splitting_in_the_top_1_eV_of_filled_states_eV": 0.05, "mean_splitting_in_the_bottom_1_eV_of_empty_states_eV": 0.013, "largest_splitting_in_those_filled_states_eV": 0.328, "is_clearly_below_other_sorts_of_order": true, "best_other_order_less_best_altermagnet_meV_per_magnetic_atom": 2.6}, "ground_state": {"method": "r²SCAN+U", "program": "dft", "energy_above_hull_meV_per_atom": 0, "magnetic_order": "antiferromagnetic"}, "notes_on_the_results": {"notes": ["It is an altermagnet, of g-wave type. No translation or inversion takes one spin's atoms to the other's, but a twofold rotation does. So the two spins' bands are split, with a sign that changes across four surfaces through Γ. Of the orders that were searched, the best that isn't an altermagnet lies 2.6 meV per Co higher. That compares the best order of each sort on the structure and k-points of the search's rougher runs, and so leaves out what each gains by relaxing.", "The splittings leave out spin–orbit coupling, and are between each band and the same band of the other spin at its k-point. The largest splitting found in the top 1 eV of the filled states is 0.33 eV, between −1.30 and −0.97 eV from the valence top, at a point near k = (0.13, 0.4, 0.33). Bands are paired in order of energy, which understates a splitting where they cross. Here k is in the reciprocal axes of the conventional cell."]}}